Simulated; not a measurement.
{"formula": "MgTiZn6", "space_group": "P4/mmm", "property": "orbital make-up of the electronic states", "method": {"name": "r²SCAN, with Löwdin's projections of the states", "program": "our DFT code", "known_error": "In our tests on 61 crystals, our DFT code and VASP agreed within 0.05 eV on a centre and 1 point on a share nine times in ten, but another choice of orbitals often changes a share by 10 to 60% of itself, and typically moves a centre by 0.1 eV, or by 0.3 for an early metal's d and 0.7 for a metal's p."}, "notes": ["Our DFT code projects the states on free atoms' orbitals, made orthogonal by Löwdin's method, and our own script averages over energy, so counts and shares are approximate.", "A shell's centre is the mean energy of the middle 80% of its filled states, over all its element's atoms, and its marks are the means around their 10% and 90% points. Its count includes its share of the bonds, so a formally empty shell has one too.", "In our tests against measurement (in arXiv:1505.05245 and arXiv:2007.11150), r²SCAN put the d states of Zn and Cd 1.6 to 3.2 eV too high.", "Energies are from the Fermi level, and states are counted down to −17 eV. A shell may have gaps between its marks, so its centre is a mean and needn't be a level. Weight in a distant band can pull a mark far out, and the centre too.", "Densities of states are of both spins, and are converged to about 5%, except beside narrow peaks and in dips. Those at the Fermi level are averaged over about 0.1 eV, so beside a steep edge they take in its tail."], "caution": "Some of these results are doubtful; see the notes after them.", "structure": {"cell": {"a": 4.032, "c": 7.44}, "sites": [["Mg", "1a", 0, 0, 0], ["Ti", "1b", 0, 0, 0.5], ["Zn", "1c", 0.5, 0.5, 0], ["Zn", "1d", 0.5, 0.5, 0.5], ["Zn", "4i", 0, 0.5, 0.2573]], "relaxed_in": "r²SCAN", "starting_structure": "a calculated one from the Alexandria database"}, "values": {"filled_shells": {"Ti 3d": {"electrons_per_atom": 3.5, "centre_eV": -1.39, "lower_mark_eV": -4.9, "upper_mark_eV": -0.2}, "Zn 3d": {"electrons_per_atom": 10.0, "centre_eV": -7.57, "lower_mark_eV": -8.1, "upper_mark_eV": -7.1}}, "states_at_the_fermi_level_per_eV_per_atom": 0.52, "mean_states_per_eV_per_atom_in_ranges_from_the_fermi_level": {"−1.5 to 0 eV": 0.42, "−0.3 to 0 eV": 0.52, "0 to 0.3 eV": 0.54, "0 to 1.5 eV": 0.37}, "shares_at_the_fermi_level_percent": {"Ti 3d": 47, "Zn 3d": 2, "the rest": 51}, "states_at_the_fermi_level_per_eV_per_atom_of_its_element": {"Ti 3d": 1.99, "Zn 3d": 0.013}}, "ground_state": {"method": "r²SCAN", "program": "our DFT code", "energy_above_hull_meV_per_atom": 71, "magnetic_order": "none"}, "notes_on_the_results": {"notes": ["Within 1.5 eV of the Fermi level the density of states, per eV and atom and averaged over about 0.1 eV, is highest (0.72) at the upper end of that range. Within 1.5 eV of the Fermi level it is lowest (0.25) at +0.75 eV.", "The rest of the states lies in shells that aren't named, such as most elements' outer s, or in no orbital, as between the atoms. At the Fermi level it is so large that the named shells are a poor description. Most metals' empty p shells aren't projected on, so their neighbours' counts and shares take in part of that weight."]}, "run_times": {"this_property": ["Our DFT code, r²SCAN single point with density of states (8 atoms, 405 k-points, 2,304-point k-mesh for the density of states): 36 s on 4 vCPUs (AMD EPYC)."]}}